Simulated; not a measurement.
{"formula": "CaMgVO4F", "space_group": "C2/c", "property": "electronic permittivity and Born charges", "method": {"name": "HSE06 perturbation theory, with the ions held, on the structure from r²SCAN", "program": "dft", "known_error": "In our tests of HSE06 on 19 crystals without moments, the electronic permittivity was typically 2% from the measured one, and at worst 35% too low."}, "notes": ["The indices and the reflectance, at normal incidence, hold well below the gap and above the vibrations, and the polarisability is by Clausius and Mossotti's relation. A single permittivity is a mean over directions, and the single index and the reflectance follow from the mean electronic permittivity. The principal indices are listed lowest first, and the birefringence is their spread.", "Tensors have x along a and y in the plane of a and b, and a Born tensor is that of the atom at its site's listed position, with a row for each direction of the field. An element's sites are numbered in the structure's order.", "The structure's stability wasn't tested in HSE06.", "The remaining notes are on the crystal's structure and ground state.", "In our tests on thirteen oxides of pentavalent V, the gap in r²SCAN was from 13% narrower than the measured one to 30% wider, and more often wider."], "values": {"electronic_permittivity": 3.06, "refractive_index": 1.75, "principal_refractive_indices": [1.726, 1.747, 1.778], "birefringence": 0.052, "reflectance_below_the_gap": 0.074, "electronic_polarisability_Å3_per_formula_unit": 9.6, "electronic_permittivity_tensor": [[3.04, 0, -0.03], [0, 3.16, 0], [-0.03, 0, 2.99]], "born_charges_e": [{"site": "Ca", "mean": 2.51, "tensor": [[2.58, 0, -0.07], [0, 2.66, 0], [-0.35, 0, 2.3]]}, {"site": "Mg", "mean": 2.39, "tensor": [[2.3, 0.52, -0.01], [0.36, 2.65, -0.09], [0.63, -0.23, 2.22]]}, {"site": "V", "mean": 3.48, "tensor": [[3.37, 0, -0.1], [0, 3.63, 0], [-0.15, 0, 3.43]]}, {"site": "O1", "mean": -1.86, "tensor": [[-2.15, 0.9, 0.6], [0.94, -1.78, -0.61], [0.54, -0.52, -1.64]]}, {"site": "O2", "mean": -1.69, "tensor": [[-1.43, -0.6, -0.62], [-0.54, -1.97, -0.62], [-0.63, -0.67, -1.68]]}, {"site": "F", "mean": -1.28, "tensor": [[-1.09, 0, 0.21], [0, -1.44, 0], [0.04, 0, -1.31]]}]}, "structure": {"cell": {"a": 6.757, "b": 8.973, "c": 7.105, "beta": 113.65}, "sites": [["Ca", "4e", 0, 0.331, 0.25], ["Mg", "4a", 0, 0, 0], ["V", "4e", 0, 0.6793, 0.25], ["O", "8f", 0.115, 0.2136, 0.6196], ["O", "8f", 0.1809, 0.4389, 0.9194], ["F", "4e", 0, 0.0807, 0.25]], "relaxed_in": "r²SCAN", "starting_structure": "a calculated one from the Open Quantum Materials Database"}, "ground_state": {"method": "r²SCAN", "program": "dft", "energy_above_hull_meV_per_atom": 0, "magnetic_order": "none"}, "run_times": {"this_property": ["HSE06 single point (16 atoms, 16 k-points): 20 s on 16 vCPUs (Intel Xeon).", "HSE06 DFPT permittivity and Born charges with their ground state (16 atoms, 16 k-points, further k-points of its own for the field's response): 38 s on 16 vCPUs (AMD EPYC).", "Together these used 15 vCPU-minutes."]}}